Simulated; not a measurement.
{"formula": "ErAgP2Se6", "space_group": "P-31c", "property": "Bader charges", "method": {"name": "r²SCAN+rVV10, with Bader's analysis of the density", "program": "our DFT code", "known_error": "In our tests on ten compounds of lanthanides with 4f in the core, our DFT code's charge on the lanthanide was 0.03 to 0.08 e higher than VASP's, and no other element's differed by more."}, "notes": ["A Bader charge is not an oxidation state: in a salt it's usually smaller, and in an alloy it also counts how the atoms share the space.", "Our own script averages the atoms' charges, and gives any maximum of the density on a bond between two like atoms of a non-metal or metalloid to those atoms.", "The remaining notes are on the crystal's structure and ground state.", "Er is calculated as trivalent, with its 4f electrons held in the core, so their moment and levels are left out. Its PAW file is pslibrary's, regenerated with an added f projector that was set by agreement with VASP.", "r²SCAN+rVV10 puts Cu's and Ag's filled d levels too high, so such a compound's gap is typically 0.6 to 1.1 eV too narrow, and can close."], "structure": {"cell": {"a": 6.567, "c": 13.478}, "sites": [["Ag", "2c", "1/3", "2/3", 0.25], ["Er", "2a", 0, 0, 0.25], ["P", "4f", "1/3", "2/3", 0.6663], ["Se", "12i", 0.0199, 0.3438, 0.6175]], "relaxed_in": "r²SCAN+rVV10", "starting_structure": "a calculated one from the Materials Project"}, "values": {"mean_charges_e": {"Ag": 0.36, "Er": 1.88, "P": 0.43, "Se": -0.52}, "mean_basin_volumes_Å3": {"Ag": 20.2, "Er": 15.6, "P": 14.8, "Se": 31.0}}, "ground_state": {"method": "r²SCAN+rVV10", "program": "our DFT code", "energy_above_hull_meV_per_atom": 0, "magnetic_order_without_4f_moments": "none"}, "run_times": {"this_property": ["Our DFT code, r²SCAN+rVV10 single point with Bader charges (20 atoms, 108 k-points): 20 s on 16 vCPUs (AMD EPYC)."]}}